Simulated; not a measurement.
{"formula": "Bi5Fe2O12", "space_group": "C2/m", "property": "relaxed structure and formation energy", "method": {"name": "r²SCAN", "program": "dft", "known_error": "On oxides and halides in our tests, it missed measured formation enthalpies by 0.07 eV per atom and volumes by 1% on average. Its competing phases and elements may have used one too. Put on one zero, their energies agreed within 0.13 meV per atom in nine of ten, but about one magnetic run in fifty ended in another state."}, "notes": ["A learned potential took the relaxation's first steps, and DFT finished it. No distortion of lower symmetry was looked for, except any that an order of spins or orbitals brings, so the crystal may be unstable against one.", "The values with spin–orbit coupling rest on a further run, with no atom moved and the spins started along c. All the others leave it out. In our tests on four compounds of Pb, formation energies lay 0.12 eV per atom below measured enthalpies on average without the coupling, and 0.03 below with it.", "The hull is built from a list of measured and predicted phases of these elements, in the same method. Most of those were relaxed by a learned potential and then loosely by DFT, which in a few left the potential's cell as it was.", "In our tests the cohesive energies of 22 transition metals missed by 0.4 eV per atom on average, and a compound carries its elements' errors in proportion.", "Without spin–orbit coupling, which lowers free atoms of Tl, Pb, Bi and Po, the cohesive energy is too high.", "The states at the Fermi level are averaged over about 0.1 eV.", "A label such as Bi1 counts that element's sites, in the structure's order.", "Without a U, r²SCAN can turn an insulating oxide or halide with moments into a metal.", "r²SCAN can give a metal moments that are too large, or that the real one lacks, and can choose the wrong order."], "structure": {"cell": {"a": 12.41, "b": 6.103, "c": 7.129, "beta": 105.57}, "sites": [["Bi", "2a", 0, 0, 0], ["Bi", "4i", 0.3127, 0, 0.6608], ["Bi", "4i", 0.3232, 0, 0.1478], ["Fe", "4h", 0, 0.2343, 0.5], ["O", "4i", 0.0004, 0, 0.3096], ["O", "4i", 0.4989, 0, 0.6838], ["O", "8j", 0.1308, 0.2385, 0.0586], ["O", "8j", 0.1569, 0.2665, 0.5754]], "relaxed_in": "r²SCAN", "before_relaxation": {"source": "a calculated one from the Alexandria database", "space_group": "C2/m", "cell": {"a": 12.604, "b": 6.138, "c": 7.234, "beta": 107.03}, "sites": [["Bi", "2a", 0, 0, 0], ["Bi", "4i", 0.3128, 0, 0.6585], ["Bi", "4i", 0.3145, 0, 0.1494], ["Fe", "4h", 0, 0.2375, 0.5], ["O", "4i", 0.0023, 0, 0.3084], ["O", "4i", 0.4996, 0, 0.6857], ["O", "8j", 0.1357, 0.2359, 0.0652], ["O", "8j", 0.1666, 0.2698, 0.589]]}}, "values": {"formation_energy_eV_per_atom": -1.268, "energy_above_hull_meV_per_atom": 43, "cohesive_energy_eV_per_atom": 4.15, "band_gap_eV": 0.0, "states_at_fermi_level_per_eV_per_atom": 0.2, "unenhanced_sommerfeld_coefficient_mJ_per_K2_per_mol_of_atoms": 0.48, "density_g_per_cm3": 8.61, "volume_Å3_per_atom": 13.69, "magnetic_order": "antiferromagnetic", "kind_of_order_is_decided_in_this_method": true, "net_moment_μB_per_formula_unit": 0.0, "formation_energy_with_spin_orbit_eV_per_atom": -1.138, "band_gap_with_spin_orbit_eV": 0.0, "states_at_fermi_level_with_spin_orbit_per_eV_per_atom": 0.2, "dimensions_of_bonding": 3, "is_polar": false, "nearest_neighbours_Å": {"Fe–O": 1.89, "Bi–O": 2.14}, "neighbours": {"Bi1": "6 O (4 at 2.14 and 2 at 2.21 Å) [BiO₆ octahedron, angles 86 to 94°]", "Bi2": "7 O at 2.27 to 2.51 Å", "Bi3": "7 O (5 at 2.21 to 2.39 and 2 at 2.72 Å)", "Fe": "6 O (2 at 1.89, 2 at 1.97 and 2 at 2.09 Å) [FeO₆ octahedron, uneven bonds, angles 78 to 97°]", "O1": "2 Fe at 1.97 Å (93° apart) and 1 Bi at 2.21 Å", "O2": "2 Fe at 2.09 Å and 2 Bi at 2.21 and 2.27 Å", "O3": "4 Bi at 2.14 to 2.72 Å", "O4": "1 Fe at 1.89 Å and 3 Bi (1 at 2.31, 1 at 2.39 and 1 at 2.47 Å)"}, "shortest_distances_of_other_pairs_Å": {"Fe–Fe": 2.86, "Bi–Fe": 3.28, "Bi–Bi": 3.44}, "lowest_mixture_of_other_formulas": [{"formula": "Bi4O7", "space_group": "P-1", "share_of_atoms": 0.724, "formation_energy_eV_per_atom": -1.197, "structure_is_from": "the Materials Project"}, {"formula": "Fe2O3", "space_group": "R-3c", "share_of_atoms": 0.197, "formation_energy_eV_per_atom": -1.688, "structure_is_from": "the Materials Project"}, {"formula": "FeO2", "space_group": "P4_2/mnm", "share_of_atoms": 0.079, "formation_energy_eV_per_atom": -1.422, "structure_is_from": "our own calculations"}], "energy_above_that_mixture_meV_per_atom": 43}, "notes_on_the_results": {"notes": ["The formation energy is relative to rhombohedral Bi, ferromagnetic bcc Fe and O₂ molecules.", "Another structure of this formula, one from Alexandria in space group P-1, lies 1 meV per atom below the crystal, which counts as a tie, and has nearly the same volume.", "It has no gap, as the valence and conduction bands overlap, by at least 0.42 eV.", "With spin–orbit coupling it has no gap, as the valence and conduction bands overlap by at least 0.40 eV. Without it there is none, as they overlap by at least 0.42 eV. The two overlaps come from different k-points, so a change in them needn't all be the coupling's."]}, "run_times": {"relaxation_and_ground_state": ["The learned potential PET-OMat, first guess at the structure, which DFT may not use (19 atoms): 9 s on 4 vCPUs (AMD EPYC).", "r²SCAN single point, 7 runs: from 17 s (19 atoms, 120 k-points, light settings) to 64 s (38 atoms, 72 k-points, spin-polarised, light settings) on 4 vCPUs, summing to 4.2 min.", "r²SCAN single point, 8 runs (spin-polarised): from 8 s (19 atoms, 120 k-points, light settings) to 97 s (38 atoms, 180 k-points) on 16 vCPUs, summing to 4.2 min.", "r²SCAN single point, 4 runs (38 atoms, spin-polarised, light settings): from 3 s (60 k-points) to 3 s (72 k-points) on one H100 GPU, summing to 12 s.", "r²SCAN relaxation (19 atoms, 144 k-points, spin-polarised, 11 steps): 6 s on one H100 GPU.", "r²SCAN relaxation, 2 runs: 20 s (19 atoms, 144 k-points, 11 steps) and 55 s (38 atoms, 72 k-points, spin-polarised, 7 steps) on 16 vCPUs (AMD EPYC).", "r²SCAN single point with band energies, 2 runs (38 atoms, 180 k-points, spin-polarised): 49 s (bands at 42 k-points) and 2.5 min (bands at 156 k-points) on 16 vCPUs.", "r²SCAN single point with density of states (38 atoms, 45 k-points, 360-point k-mesh for the density of states, spin-polarised): 4 s on one H100 GPU.", "r²SCAN+SOC single point with density of states (38 atoms, 45 k-points, 360-point k-mesh for the density of states): 58 s on one H100 GPU.", "r²SCAN+SOC single point with band energies (38 atoms, 45 k-points, bands at 11 k-points): 28 s on one H100 GPU.", "Together these used 2.6 vCPU-hours and 1.8 min of an H100."]}}